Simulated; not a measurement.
{"formula": "BiSbSe3", "space_group": "Pnma", "property": "band gap", "method": {"name": "HSE06, without phonons or spin–orbit coupling, but for the values that name the coupling", "program": "dft", "known_error": "In our tests on 56 compounds of Tl, Pb or Bi, HSE06 without spin–orbit coupling missed the measured gap by 0.5 eV on average, and was usually too wide."}, "notes": ["HSE06's band edges were sought on its k-mesh, at points where the ground state's bands lie at or near their edges, and where its own levels pointed to a narrower gap. So a place that symmetry doesn't fix is usually taken from those bands, and is only rough.", "The change that spin–orbit coupling makes to the gap is from HSE06 made self-consistent with it.", "In our tests on 16 gaps under 4 eV, HSE06 with the coupling was 0.2 eV narrower than measured on average, and it can be 1 eV narrower in an ionic crystal.", "Coordinates of k are in the reciprocal axes of the conventional cell.", "The remaining notes are on the crystal's structure and ground state.", "The ground state's band edges weren't searched for again with spin–orbit coupling, so its gap with that may be too wide. The ground state's two gaps alone don't show whether spin–orbit coupling has inverted the bands."], "values": {"band_gap_eV": 1.39, "gap_type": "indirect", "valence_top_at": "near k = (0.03, 0.06, 0.47)", "conduction_bottom_at": "near k = (0.36, 0, 0)", "least_direct_gap_eV": 1.43, "least_direct_gap_at": "near k = (0.35, 0, 0.05)", "band_gap_with_spin_orbit_eV": 0.9, "least_direct_gap_with_spin_orbit_eV": 0.94}, "structure": {"cell": {"a": 10.868, "b": 4.076, "c": 13.413}, "sites": [["Bi", "4c", 0.163, 0.25, 0.0378], ["Sb", "4c", 0.0363, 0.25, 0.6367], ["Se", "4c", 0.1457, 0.25, 0.4605], ["Se", "4c", 0.3183, 0.25, 0.2102], ["Se", "4c", 0.4741, 0.25, 0.6293]], "relaxed_in": "r²SCAN+rVV10", "starting_structure": "a calculated one from the Alexandria database"}, "ground_state": {"method": "r²SCAN+rVV10", "program": "dft", "energy_above_hull_meV_per_atom": 13, "band_gap_eV": 1.13, "band_gap_with_spin_orbit_eV": 0.69, "magnetic_order": "none"}, "notes_on_the_results": {"notes": ["The remaining notes are on the crystal's structure and ground state.", "Another structure of this formula, one from the Materials Project in space group Pnma too but with its atoms arranged differently, lies 8 meV per atom below the crystal."]}, "run_times": {"this_property": ["HSE06 single point with band energies, 2 runs (20 atoms): 56 s (24 k-points, bands at 6 k-points) and 67 s (32 k-points, bands at 5 k-points) on 32 vCPUs (AMD EPYC).", "HSE06 single point with band energies (20 atoms, 6 k-points, bands at 6 k-points): 56 s on 16 vCPUs (AMD EPYC).", "HSE06+SOC single point with band energies (20 atoms, 24 k-points, bands at 3 k-points): 25 min on 8 vCPUs (AMD EPYC).", "Together these used 4.7 vCPU-hours."]}}